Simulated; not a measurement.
{"formula": "Ag3Cr3TiS8", "space_group": "Cm", "property": "magnetic ground state among collinear orders", "method": {"name": "r²SCAN", "program": "dft", "known_error": "On insulators without a U in our tests, it told rightly whether a magnet has a net moment or is an antiferromagnet in 124 of 135, missed measured ordered moments by 0.4 μB on average, and gave an order to 9 of 22 that really have none. Its competing phases and elements may have used any of our builds. Put on one zero, their energies agreed within 0.13 meV per atom in nine of ten, but about one magnetic run in fifty ended in another state."}, "notes": ["The moments are spins alone, and a site's is that within a sphere whose radius is about 0.4 of its atom's shortest bond.", "A label such as Cr2 counts that element's sites, in the structure's order."], "caution": "Some of these results are doubtful; see the notes after them.", "structure": {"cell": {"a": 12.16, "b": 6.988, "c": 7.892, "beta": 121.06}, "sites": [["Ag", "2a", 0, 0, 0], ["Ag", "2a", 0.2659, 0, 0.072], ["Ag", "2a", 0.5414, 0, 0.9842], ["Cr", "2a", 0.8933, 0, 0.5272], ["Cr", "4b", 0.1446, 0.2517, 0.5314], ["Ti", "2a", 0.4145, 0, 0.5269], ["S", "2a", 0.1245, 0, 0.7179], ["S", "2a", 0.1664, 0, 0.3454], ["S", "2a", 0.6367, 0, 0.7419], ["S", "2a", 0.6651, 0, 0.3412], ["S", "4b", 0.3753, 0.2509, 0.725], ["S", "4b", 0.413, 0.2553, 0.3257]], "relaxed_in": "r²SCAN", "starting_structure": "a calculated one from the Alexandria database"}, "values": {"magnetic_order": "antiferromagnetic", "kind_of_order_is_decided_in_this_method": true, "net_moment_μB_per_formula_unit": 0.0, "site_moments_μB": {"Cr2": [2.71, -2.71], "Cr1": [2.73, -2.73], "Ti": [0.09, -0.09], "S4": [0.06, -0.06], "S1": [0.05, -0.05], "S2": [0.05, -0.05], "S3": [0.03, -0.03], "S6": [0.04, -0.04], "S5": [0.04, -0.04]}, "list_of_orders": [{"order": "the ground state's order (spins opposed in none of the Cr2–Cr2 pairs at 3.47 Å, none of the Cr1–Cr2 pairs at 3.51 Å and all at 7.03 Å)", "energy_meV_per_magnetic_atom": -1.6}, {"order": "parallel spins", "energy_meV_per_magnetic_atom": 0}, {"order": "spins opposed in none of the Cr2–Cr2 pairs at 3.47 Å, half of the Cr1–Cr2 pairs at 3.51 Å and all at 7.03 Å", "energy_meV_per_magnetic_atom": 1.0}, {"order": "spins opposed in all of the Cr2–Cr2 pairs at 3.47 Å, half of the Cr1–Cr2 pairs at 3.51 Å and half at 7.03 Å", "energy_meV_per_magnetic_atom": 17.1}]}, "ground_state": {"method": "r²SCAN", "program": "dft", "energy_above_hull_meV_per_atom": 14}, "notes_on_the_results": {"notes": ["By their coarse meshes of k-points, the list's energies can be several meV off.", "The crystal's relaxation began in space group R-3m with 15 atoms in the primitive cell, and didn't keep that symmetry.", "Spins are parallel out to 7.01 Å, and opposed in all of the Cr1–Cr2 pairs at 7.03 Å and in all of the Cr2–Cr2 pairs at 7.05 Å. The spins form alternating (001) layers, 6.8 Å apart.", "This is the lowest state found from 22 collinear starts. The list's distances and energies, per Cr, are from rougher runs with fewer k-points, on one structure close to the final one. With the two compared states relaxed and with the full k-points, this state lies 1.6 meV per Cr below parallel spins. Started afresh on this order's own structure, and relaxed, parallel spins lie 1.6 meV per Cr above it. The list leaves out further states, from +5.0 up.", "Parallel spins gain 220 meV per Cr by a distortion that changes the crystal's symmetry, to which an opposed order led, and the comparison allows for that.", "Without a U, the gap in r²SCAN of a compound with moments on an open d shell can be several times too narrow."]}}